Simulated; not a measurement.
{"material": "amorphous La₆₁Hf₃₉ oxide", "nominal_atomic_percent": {"Hf": 14.47, "La": 22.63, "O": 62.89}, "how_its_cells_were_made": "The learned potential PET-MAD-S 1.6 cooled 6 melts of about 97 atoms (starting temperature 4300 to 4500 K) at 94 to 300 K/ps, with its pressure corrected to DFT's, to 45% of their starting temperature, and then to 300 K in a few ps. VASP, in r²SCAN+rVV10 without spin, then relaxed each glass's atoms and volume at 0 K. Springs kept the hot anions from pairing. So fast a quench leaves more disorder than a real glass has, and the composition may really crystallise or unmix.", "cells": 6, "density": {"method": "The volume that VASP's r²SCAN+rVV10 gave after the learned potential's quench.", "known_error": "It was 4% from the measured density (root mean square) in 45 oxide glasses and dense films.", "g_per_cm3": 7.34}, "thermal_conductivity": {"method": "Calculated by the harmonic theory of Allen and Feldman, in r²SCAN+rVV10 without spin, by our plane-wave PAW DFT code. That relaxed each cell's atoms again at its volume, to 0.003 eV/Å, and found its force constants by perturbation theory, at 500 eV and Γ. They were interpolated to 4×4×4 wavevectors, with the long-ranged forces of the Born charges. A mode's diffusivity sums its couplings to the others by the heat flux, and we gave that sum's delta function a Gaussian's standard deviation of 0.91 to 0.94 meV, which is four spacings of the lower half of the modes. The modes have Bose–Einstein statistics, and the structure is frozen at every temperature. Anharmonicity, the long free paths of sound waves, any electrons' heat and a film's interfaces are left out.", "known_error": "It usually reads low, and it failed its check on films. For about 55 bulk oxide glasses at room temperature, it gave a median 0.8 of the measured value, and 0.65 to 1.1 for eight in ten. About a quarter of those were measured as diffusivities, which we multiplied by our own heat capacities. For 19 oxide and nitride films the median was 0.8 too, but that range was 0.5 to 1.6, and it predicted the changes between one laboratory's films no better than assuming none. In–Zn and In–Ga–Zn oxides read 0.45 to 0.75, and no oxide of Hf or Zr could be checked. Other temperatures are nearly unchecked, and the cold values can be much lower still, as Si₃N₄'s was at 100 K.", "numerical_tests": "In tests on three to fourteen oxide cells each, other k-points, a higher cutoff or HSE06 moved the value at 300 K by under 2%. Twice the atoms moved Al₂O₃'s by 2%, and SiO₂'s by −1 ± 8%. VASP's force constants, with our own sum, agreed within 3% in two cells.", "cautions": ["Some of these results are doubtful; see the notes after them."], "at_300_k_w_per_m_k": 0.74, "its_standard_error_over_the_cells": 0.01, "by_cell_at_300_k_w_per_m_k": {"1": 0.755, "2": 0.699, "3": 0.714, "4": 0.749, "5": 0.746, "6": 0.78}, "thermal_diffusivity_at_300_k_mm2_per_s": 0.333, "by_temperature_w_per_m_k": {"100 K": 0.416, "150 K": 0.549, "200 K": 0.639, "250 K": 0.7, "300 K": 0.74, "400 K": 0.789, "500 K": 0.814, "600 K": 0.829}, "notes_on_the_results": {"cautions": ["In cell 3, some interpolated modes away from Γ are imaginary, and are left out."]}}, "minimum_thermal_conductivity": {"method": "Cahill and Pohl's formula, for comparison, with the speeds of sound from Voigt's averages of VASP's r²SCAN+rVV10 elastic constants. For those a learned potential proposed how the ions follow a strain.", "known_error": "For about 75 oxides and nitrides, the value at 300 K was a median 1.0 times the measured one, and 0.7 to 1.6 for eight in ten. Such cells' Young's moduli average about a fifth under the measured ones, so the speeds are probably a tenth low.", "longitudinal_and_transverse_speeds_km_per_s": [4.49, 2.27], "at_300_k_w_per_m_k": 0.75, "at_high_temperature_w_per_m_k": 0.82}, "thermodynamics": {"method": "Our harmonic sums over the same r²SCAN+rVV10 modes of our DFT code, at constant volume.", "known_error": "They weren't checked against measurements. They leave out anharmonicity, expansion, the glass transition and the configurational entropy.", "heat_capacity_j_per_g_k": {"100 K": 0.147, "150 K": 0.209, "200 K": 0.252, "250 K": 0.282, "300 K": 0.303, "400 K": 0.328, "500 K": 0.342, "600 K": 0.35}, "vibrational_entropy_at_300_k_j_per_k_and_mole_of_atoms": 24.3, "zero_point_energy_mev_per_atom": 55.7}, "vibrations": {"method": "Our sums over the same harmonic r²SCAN+rVV10 modes and Allen–Feldman diffusivities of our DFT code, with the cells pooled. A participation ratio is 1 where all atoms share a mode's energy equally.", "known_error": "They weren't checked against measurements. In four cells of various glasses, VASP's wavenumbers agreed within about 5 cm⁻¹ (root mean square). So small a cell describes the lowest band poorly, and overstates a localised mode's participation ratio.", "columns": ["per cent of the modes", "their mean diffusivity in mm²/s", "per cent of the conductivity at 300 K", "their mean participation ratio at Γ", "per cent of the infrared intensity at Γ, by the Born charges of every cell"], "by_wavenumber_per_cm": {"0 to 50": [2.9, 0.701, 7.6, 0.2, 0.3], "50 to 100": [11.4, 0.457, 19.0, 0.27, 1.5], "100 to 150": [12.2, 0.396, 17.2, 0.3, 3.4], "150 to 200": [10.7, 0.301, 11.1, 0.36, 6.7], "200 to 250": [8.9, 0.232, 6.9, 0.38, 12.1], "250 to 300": [8.8, 0.277, 7.8, 0.34, 22.8], "300 to 350": [8.5, 0.306, 7.8, 0.33, 18.9], "350 to 400": [7.4, 0.298, 6.2, 0.33, 10.2], "400 to 450": [6.5, 0.277, 4.7, 0.29, 6.7], "450 to 500": [6.1, 0.285, 4.2, 0.27, 5.7], "500 to 550": [5.4, 0.284, 3.4, 0.28, 4.8], "550 to 600": [4.3, 0.289, 2.5, 0.24, 3.5], "600 to 650": [2.4, 0.243, 1.1, 0.21, 1.4], "650 to 700": [2.1, 0.1, 0.3, 0.15, 0.7], "700 to 750": [1.8, 0.064, 0.2, 0.1, 0.8], "750 to 800": [0.6, 0.022, 0.0, 0.05, 0.3], "800 to 850": [0.2, 0.023, 0.0, 0.02, 0.2]}}, "dielectric_response": {"method": "Perturbation theory in r²SCAN+rVV10 by our DFT code, on a shifted 2×2×2 mesh, with the ions' part from the harmonic modes at Γ. One soft mode can dominate that part in a cell, so these are medians over every cell.", "known_error": "These weren't themselves checked against measurements. In 356 oxide cells both constants were a median 2% above those of a method in VASP, whose static constant erred by about 25% against measured oxides. That one was 1.6 to 1.8 times too high for five of nine films with much La or Zr, and only 0.4 to 0.6 of the four highest measured constants, those of Nb₂O₅, SrTa₂O₆, LaLuO₃ and a bismuth borate.", "electronic_dielectric_constant": 4.26, "static_dielectric_constant": 24.4, "mean_born_charges_e": {"Hf": 4.8, "La": 4.14, "O": -2.6}}, "notes_on_the_results": {"remarks": ["2 of the 6 melts showed Bragg peaks at first, and ended amorphous only when cooled again, faster."]}, "run_times": ["r²SCAN+rVV10 relaxation, perturbation theory with a field and Allen–Feldman sums in our DFT code, 6 runs (97 atoms): 778 to 915 s each on 16 vCPUs (AMD EPYC)."]}